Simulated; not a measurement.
{"formula": "Ga0.633Mo0.367As", "space_group": "F-43m", "property": "random alloy", "of": {"alloy": "Ga1-xMoxAs", "x": 0.367}, "method": {"name": "r²SCAN on a special quasirandom cell of 60 atoms, at 0 K and without the entropy of mixing", "program": "The DFT code, and icet 4.0 for the arrangement", "known_error": "We have no test on such alloys, and in our tests on eight alloys of two metals, the mixing energy missed the measured or fitted one by 17 meV per atom on average, and by 48 in Cu–Au."}, "notes": ["The cell's spins were started in the ferromagnetic order that was found for MoAs. No other start was tried, so a lower state may exist, and a real alloy's spins may be disordered. The mixing energy is taken from each end member's own lowest state, which for GaAs has no moments.", "In our tests on metals, r²SCAN made strong magnets' moments 14% too large on average, and gave moments to many that have no magnetic order, which can also shift a mixing energy.", "Without a U, r²SCAN's gap in a compound with moments on an open d shell can be several times too narrow, or missing.", "The distances are means over each shared site's 4 nearest atoms in the structure that is given, and leave out any bond that the cell has formed since."], "caution": "Some of these results are doubtful; see the notes after them.", "values": {"mixing_energy_meV_per_atom": 28.0, "interaction_parameter_eV_per_shared_site": 0.241, "formation_energy_eV_per_atom": -0.088, "net_spin_moment_μB_per_atom": 0.08, "mean_sizes_of_spin_moments_in_atomic_spheres_μB": {"Mo": 0.32}, "density_g_per_cm3": 5.72, "volume_Å3_per_atom": 22.38, "volume_above_vegards_law_percent": -2.5, "mean_lengths_of_the_given_structures_bonds_Å": {"Ga–As": 2.47, "Mo–As": 2.54}}, "structure": {"cell": {"a": 5.637}, "sites": [[{"Ga": 0.633, "Mo": 0.367}, "4a", 0, 0, 0], ["As", "4c", 0.25, 0.25, 0.25]], "relaxed_in": "r²SCAN", "starting_structure": "one between the relaxed GaAs and MoAs, both begun in the structure of GaAs, which is a measured one from the Crystallography Open Database"}, "ground_state": {"method": "r²SCAN", "program": "dft", "energy_above_hull_meV_per_atom": 313}, "notes_on_the_results": {"notes": ["Those differ slightly, which adds to the error of any difference between the runs, and can by itself fail a check.", "The cell didn't keep the structure that is given, since its atoms moved up to 1.0 Å from their sites, so its values are those of a distorted form.", "The cell has no gap in r²SCAN, so HSE06 wasn't run.", "By a learned potential, MoAs would distort in this structure and gain 573 meV per atom. Its energy and volume leave that out, while the alloy's cell was free to distort, so the mixing energy may be too low, and the departure from Vegard's law may be the distortion's.", "Among measured and predicted phases the hull is of GaAs (F-43m), Mo5As4 (I4/m) and Mo2As3 (C2/m), and lies 285 meV per atom below the end members in this structure, from which the mixing energy is taken.", "The mixing energy takes the end members on the cell's own k-points, and would be 27.5 meV per atom with them on their usual meshes. In our tests on small cells of metals, the k-points left errors of up to 4 meV per atom in the mixing energy.", "Two Mo atoms in the cell lie only 2.55 Å apart, against 3.70 for the nearest two of Ga, so its values may be those of bonded pairs.", "The structure is the supercell's average, in GaAs's symmetry, and the atoms lie up to 0.97 Å from its sites. A learned potential took the relaxation's first steps, and DFT finished it.", "The formation energy is relative to α-Ga, bcc Mo and black As (not its usual form)."]}, "run_times": {"this_property": ["r²SCAN single point, 2 runs (2 atoms): 4 s (9×9×9 k-mesh) and 11 s (6×6×6 k-mesh, spin-polarised) on 4 vCPUs (Intel Xeon).", "r²SCAN relaxation (2 atoms, 7×7×7 k-mesh, 4 steps): 10 s on 4 vCPUs (Intel Xeon).", "r²SCAN single point with band energies, 2 runs (2 atoms, 8×8×8 k-mesh): 6 s (bands at 2 k-points) and 14 s (bands at 96 k-points) on 4 vCPUs (Intel Xeon).", "The learned potential PET-MAD, first guess at the structure, which DFT may not use (2 atoms): 9 s on 4 vCPUs (AMD EPYC).", "r²SCAN single point, 14 runs: from 5 s (2 atoms, 5×5×5 k-mesh, spin-polarised) to 26 s (2 atoms, 2,400 k-points) on 4 vCPUs, summing to 2.5 min.", "r²SCAN single point, 2 runs (spin-polarised): 22 s (2 atoms, 2,400 k-points) and 10 min (60 atoms, 80 k-points) on 16 vCPUs (AMD EPYC).", "r²SCAN relaxation, 7 runs: from 7 s (2 atoms, 9×9×9 k-mesh, spin-polarised, 2 steps) to 19 s (2 atoms, 17×17×17 k-mesh, spin-polarised, 4 steps) on 4 vCPUs, summing to 84 s.", "r²SCAN relaxation, 6 runs: from 12 s (8 atoms, 392 k-points, 5 steps) to 16 min (60 atoms, 36 k-points, spin-polarised, 7 steps) on 16 vCPUs (AMD EPYC), summing to 18 min.", "r²SCAN relaxation, 8 runs: from 13 s (2 atoms, 2,000 k-points, 5 steps) to 7.3 min (8 atoms, 256 k-points, spin-polarised, 20 steps) on 16 vCPUs (AMD EPYC), summing to 23 min.", "r²SCAN single point, 2 runs (spin-polarised): 41 s (4 atoms, 2,704 k-points) and 45 s (8 atoms, 432 k-points) on 16 vCPUs (AMD EPYC).", "r²SCAN single point with band energies (2 atoms, 17×17×17 k-mesh, bands at 145 k-points, spin-polarised): 15 s on 4 vCPUs (Intel Xeon).", "The learned potential PET-OMat, relaxations of the shaken end members, with the choice of their supercell (60 atoms): 2.5 min on 4 vCPUs (AMD EPYC).", "icet and the learned potential PET-OMat, search for a special quasirandom structure, and its relaxation to start DFT from (60 atoms): 50 s on 4 vCPUs (AMD EPYC).", "Together these used 15 vCPU-hours.", "Its runs, timed or not, include those on its pure end members."]}}